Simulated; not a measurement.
{"formula": "CuAsSe2", "space_group": "Cm", "property": "optical response and colour of a metal", "method": {"name": "r²SCAN+rVV10", "program": "dft", "known_error": "In our tests on 21 metals, its reflectance near 633 nm missed the measured one by 4 percentage points in the median, but by 19 to 28 in copper, TiN and AuAl₂, and in an earlier test by 38 in VN."}, "notes": ["The spectrum is that of independent particles, without local fields or spin–orbit coupling. The free electrons' damping isn't calculated, but taken as 0.1 eV. The transitions between bands are smeared by 0.1 eV, and their lifetimes, which would smooth peaks and dips, are left out.", "A reflectance is a flat surface's at normal incidence, and the colour is that of its mirror reflection in daylight. They and ε are means over polarisations. The film is free-standing and has that mean ε, and the sunlight is AM1.5G. The sphere is far smaller than the wavelength, and a value for a range is a mean over photon energy.", "r²SCAN+rVV10 puts the filled d bands of Cu too high, so any transitions from them begin too low, in a true metal by some tenths of an eV. Local fields would change ε most for light polarised perpendicular to its layers.", "The remaining notes are on the crystal's structure and ground state.", "r²SCAN+rVV10 puts Cu's and Ag's filled d levels too high, so such a compound's gap is typically 0.6 to 1.1 eV too narrow, and can close."], "caution": "The crystal's structure or ground state is in some doubt; see the notes after the results.", "structure": {"cell": {"a": 11.334, "b": 3.74, "c": 4.547, "beta": 94.95}, "sites": [["Cu", "2a", 0, 0, 0], ["As", "2a", 0.3642, 0, 0.6302], ["Se", "2a", 0.571, 0, 0.7468], ["Se", "2a", 0.8316, 0, 0.2536]], "relaxed_in": "r²SCAN+rVV10", "starting_structure": "a calculated one from the Alexandria database"}, "values": {"unscreened_plasma_energy_of_free_electrons_eV": null, "polarisation_of_plasmon_and_onset": "none, as they are those of the mean ε", "lowest_plasmon_eV": null, "interband_onset_eV": 0.44, "reflectance_percent": {"450 nm": 40, "550 nm": 37, "633 nm": 36, "650 nm": 36}, "permittivity_at_633_nm": {"ε1": 13, "ε2": 7.7}, "interband_ε2": {"0.5 eV": 2.6, "0.75 eV": 4.8, "1 eV": 4.7, "1.25 eV": 4.2, "1.5 eV": 4.9, "2 eV": 8.3, "3 eV": 11, "5 eV": 7.3}, "colour_CIELAB": {"L*": 67, "a*": 2, "b*": -3, "C*": 3}, "sunlight_absorbed_by_an_opaque_piece_percent": 65, "daylight_through_a_10_nm_film_percent": 38, "width_of_hyperbolic_range_eV": 0.0, "absorption_of_a_small_sphere_in_water_um2_per_um3": {"400 to 700 nm": 8.9, "700 to 1350 nm": 2.3}, "mean_interband_ε2_from_800_to_2500_nm": 4.5}, "ground_state": {"method": "r²SCAN+rVV10", "program": "dft", "energy_above_hull_meV_per_atom": 116, "magnetic_order": "none"}, "notes_on_the_results": {"notes": ["In this method it is a semimetal, whose few free carriers depend on how the Fermi level is smeared. Their plasma energy comes out about 0.8 eV (1.1 along b, 0.9 along c and 0.4 perpendicular to the bc plane), which is too rough to count as a value, and the plasmon gets none either.", "Up to 8 eV, the mean ε₂ of the transitions between bands has local peaks of 13 at 2.8 eV, 9.2 at 5.5 eV and 6.5 at 7.3 eV. It first reaches 1 at 0.44 eV.", "At 633 nm, by axis, ε is 8.8 + 4.7i at 19° from a, 15 + 9.5i along b and 17 + 8.8i at 24° from c. Depending on the polarisation, the reflectance runs from 29 to 40%, a contrast of 11 points.", "The absorption of a small sphere of it in water has no strong, clear peak between 0.5 and 5 eV, but rises to 44 μm² per μm³ by 5 eV. The sphere's plasmon needs ε₁ near −3.5 and a small ε₂.", "From 4.88 eV to 7.93 eV, ε₁ is negative for one polarisation and positive for another, and that is the widest of several such stretches. But to count as hyperbolic it has to be larger in size than ε₂ in both, and no such range is 0.05 eV wide. Within that stretch it comes nearest at 6.20 eV, where ε is −2.5 + 5.8i along b and 2.4 + 5.8i at 37° from a.", "The remaining notes are on the crystal's structure and ground state.", "Another structure of this formula, one built by analogy with a form of CuSbSe₂, in space group Pnma, lies 93 meV per atom below the crystal."]}, "run_times": {"this_property": ["r²SCAN+rVV10 single point with independent-particle optics (4 atoms, 672 k-points, 336-point k-mesh for the optics, 62 bands, k·p interpolation between the k-points): 72 s on 4 vCPUs (Intel Xeon)."]}}